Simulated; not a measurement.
{"formula": "K3VO2S2", "space_group": "P2_1/c", "property": "orbital make-up of the electronic states", "method": {"name": "r²SCAN, with Löwdin's projections of the states", "program": "our DFT code", "known_error": "In our tests on 61 crystals, our DFT code and VASP agreed within 0.05 eV on a centre and 1 point on a share nine times in ten, but another choice of orbitals often changes a share by 10 to 60% of itself, and typically moves a centre by 0.1 eV, or by 0.3 for an early metal's d and 0.7 for a metal's p."}, "notes": ["Our DFT code projects the states on free atoms' orbitals, made orthogonal by Löwdin's method, and our own script averages over energy, so counts and shares are approximate.", "A shell's centre is the mean energy of the middle 80% of its filled states, over all its element's atoms, and its marks are the means around their 10% and 90% points. Its count includes its share of the bonds, so a formally empty shell has one too.", "What a shell has below the lowest energy that is counted, as in the 2s bands of N, O and F, is left out, so its count can be short.", "Energies are from the valence-band top, and states are counted down to −12 eV, or −17 for K 3p. A shell may have gaps between its marks, so its centre is a mean and needn't be a level. Weight in a distant band can pull a mark far out, and the centre too.", "The shares of the highest filled and the lowest empty state are means over any states that are degenerate with them. Those within 0.3 eV can differ, since a flatter band nearby can outweigh that state.", "The rest of the states lies in shells that aren't named, such as most elements' outer s, or in no orbital, as between the atoms. Most metals' empty p shells aren't projected on, so their neighbours' counts and shares take in part of that weight.", "The remaining notes are on the crystal's structure and ground state.", "In a chromate or an alkali metal's vanadate, the gap in r²SCAN can be too wide, as four were by 15 to 23% in our tests."], "structure": {"cell": {"a": 10.552, "b": 7.33, "c": 11.571, "beta": 121.72}, "sites": [["K", "4e", 0.017, 0.1358, 0.3429], ["K", "4e", 0.2698, 0.2188, 0.2105], ["K", "4e", 0.4381, 0.7392, 0.3814], ["V", "4e", 0.1917, 0.7014, 0.5267], ["O", "4e", 0.0237, 0.7167, 0.9137], ["O", "4e", 0.1941, 0.6338, 0.6647], ["S", "4e", 0.2496, 0.0329, 0.9419], ["S", "4e", 0.3575, 0.5757, 0.0877]], "relaxed_in": "r²SCAN", "starting_structure": "a calculated one from the Materials Project"}, "values": {"filled_shells": {"K 3p": {"electrons_per_atom": 6.0, "centre_eV": -12.38, "lower_mark_eV": -12.7, "upper_mark_eV": -12.2}, "V 3d": {"electrons_per_atom": 3.3, "centre_eV": -2.85, "lower_mark_eV": -3.9, "upper_mark_eV": -1.5}, "O 2p": {"electrons_per_atom": 4.8, "centre_eV": -2.61, "lower_mark_eV": -3.5, "upper_mark_eV": -1.0}, "S 3p": {"electrons_per_atom": 5.0, "centre_eV": -0.92, "lower_mark_eV": -2.0, "upper_mark_eV": -0.1}}, "shares_within_0.3_eV_of_the_valence_band_top_percent": {"S 3p": 85, "O 2p": 11, "V 3d": 1, "the rest": 3}, "shares_within_0.3_eV_of_the_conduction_band_bottom_percent": {"V 3d": 64, "S 3p": 16, "O 2p": 10, "the rest": 10}, "shares_of_the_highest_filled_state_percent": {"S 3p": 91, "O 2p": 7, "V 3d": 1, "the rest": 2}, "shares_of_the_lowest_empty_state_percent": {"V 3d": 67, "S 3p": 10, "O 2p": 9, "the rest": 15}}, "ground_state": {"method": "r²SCAN", "program": "our DFT code", "energy_above_hull_meV_per_atom": 0, "magnetic_order": "none"}, "notes_on_the_results": {"notes": ["The highest energy at which K 3p holds most of the states is −12.16 eV, and the next band begins 1.20 eV above that."]}, "run_times": {"this_property": ["Our DFT code, r²SCAN single point with density of states (32 atoms, 36 k-points, 288-point k-mesh for the density of states): 1.8 min on 16 vCPUs (AMD EPYC)."]}}